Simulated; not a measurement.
{"formula": "Nb3Fe8Rh", "space_group": "P3m1", "property": "orbital make-up of the electronic states", "method": {"name": "r²SCAN, with Löwdin's projections of the states", "program": "our DFT code", "known_error": "In our tests on 61 crystals, our DFT code and VASP agreed within 0.05 eV on a centre and 1 point on a share nine times in ten, but another choice of orbitals often changes a share by 10 to 60% of itself, and typically moves a centre by 0.1 eV, or by 0.3 for an early metal's d and 0.7 for a metal's p."}, "notes": ["Our DFT code projects the states on free atoms' orbitals, made orthogonal by Löwdin's method, and our own script averages over energy, so counts and shares are approximate.", "A shell's centre is the mean energy of the middle 80% of its filled states, over all its element's atoms, and its marks are the means around their 10% and 90% points. Its count includes its share of the bonds, so a formally empty shell has one too.", "Energies are from the Fermi level, and states are counted down to −12 eV, or −17 for Nb 4d. A shell may have gaps between its marks, so its centre is a mean and needn't be a level. Weight in a distant band can pull a mark far out, and the centre too.", "Densities of states are of both spins, and are converged to about 5%, except beside narrow peaks and in dips. Those at the Fermi level are averaged over about 0.1 eV, so beside a steep edge they take in its tail.", "The rest of the states lies in shells that aren't named, such as most elements' outer s, or in no orbital, as between the atoms. Most metals' empty p shells aren't projected on, so their neighbours' counts and shares take in part of that weight.", "The remaining notes are on the crystal's structure and ground state.", "r²SCAN puts the magnetic metals Cr, Fe and Co too low in energy beside many of their compounds, so one that has been made can seem unstable, most of all where that element is among its competing phases.", "r²SCAN can give a metal moments that are too large, or that the real one lacks, and can choose the wrong order."], "structure": {"cell": {"a": 4.84, "c": 7.896}, "sites": [["Nb", "1a", 0, 0, 0], ["Nb", "1a", 0, 0, 0.3913], ["Nb", "1b", "1/3", "2/3", 0.5333], ["Fe", "1c", "2/3", "1/3", 0.4508], ["Fe", "1c", "2/3", "1/3", 0.9524], ["Fe", "3d", 0.4972, 0.5028, 0.2028], ["Fe", "3d", 0.835, 0.165, 0.703], ["Rh", "1b", "1/3", "2/3", 0.9018]], "relaxed_in": "r²SCAN", "starting_structure": "a calculated one from the Alexandria database"}, "values": {"filled_shells": {"Nb 4d": {"electrons_per_atom": 4.3, "centre_eV": -2.57, "lower_mark_eV": -4.8, "upper_mark_eV": -0.5}, "Fe 3d": {"electrons_per_atom": 6.7, "centre_eV": -2.66, "lower_mark_eV": -4.6, "upper_mark_eV": -0.9}, "Rh 4d": {"electrons_per_atom": 8.3, "centre_eV": -2.84, "lower_mark_eV": -4.7, "upper_mark_eV": -1.1}}, "states_at_the_fermi_level_per_eV_per_atom": 1.04, "mean_states_per_eV_per_atom_in_ranges_from_the_fermi_level": {"−1.5 to 0 eV": 1.06, "−0.3 to 0 eV": 0.93, "0 to 0.3 eV": 1.0, "0 to 1.5 eV": 0.89}, "shares_at_the_fermi_level_percent": {"Fe 3d": 48, "Nb 4d": 37, "Rh 4d": 6, "the rest": 9}, "states_at_the_fermi_level_per_eV_per_atom_of_its_element": {"Nb 4d": 1.53, "Fe 3d": 0.75, "Rh 4d": 0.76}}, "ground_state": {"method": "r²SCAN", "program": "our DFT code", "energy_above_hull_meV_per_atom": 62, "magnetic_order": "ferrimagnetic"}, "notes_on_the_results": {"notes": ["Within 1.5 eV of the Fermi level the density of states, per eV and atom and averaged over about 0.1 eV, is highest (1.78) at −1.30 eV. Within 1.5 eV of the Fermi level it is lowest (0.50) at +1.05 eV."]}, "run_times": {"this_property": ["Our DFT code, r²SCAN single point with density of states (12 atoms, 405 k-points, 2,304-point k-mesh for the density of states, spin-polarised): 2.7 min on 16 vCPUs (Intel Xeon)."]}}